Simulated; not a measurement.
{"formula": "U2O2Cl5", "space_group": "Cmmm", "property": "band gap", "method": {"name": "HSE06, without phonons or spin–orbit coupling", "program": "dft", "known_error": "We have no test on such magnets, and in our tests on four magnetic dioxides of actinides HSE06 missed the measured gap by 0.3 eV on average."}, "notes": ["Whether the gap is direct is judged in the zone of the magnetic cell, which is twice as large as the crystal's primitive cell and folds its bands.", "Spin–orbit coupling, which is left out, splits a partly filled f shell, and may change this gap markedly.", "The remaining notes are on the crystal's structure and ground state.", "A real form can lie above another if it is made at high pressure or temperature. DFT can also misrank two forms, as r²SCAN puts rutile above anatase, and hcp Co above bcc.", "The ground state's moments on uranium are the spins alone, without the orbital moments that spin–orbit coupling brings. The real moments on uranium, and their order, may be quite different, or they may vanish.", "r²SCAN+U can choose the wrong magnetic order, or give one to a crystal that really has none."], "caution": "Some of these results are doubtful; see the notes after them.", "structure": {"cell": {"a": 8.469, "b": 13.901, "c": 4.114}, "sites": [["U", "4i", 0, 0.1991, 0], ["O", "4j", 0, 0.1993, 0.5], ["Cl", "2a", 0, 0, 0], ["Cl", "8p", 0.1892, 0.3602, 0]], "relaxed_in": "r²SCAN+U (U = 1 eV on uranium)", "starting_structure": "a calculated one from the Materials Project"}, "values": {"band_gap_eV": 1.34, "gap_type": "direct", "least_direct_gap_eV": 1.34, "band_gap_with_spin_orbit_eV": null, "sizes_of_the_largest_moments_within_atomic_spheres_μB": {"U": 1.57}}, "ground_state": {"method": "r²SCAN+U", "program": "dft", "energy_above_hull_meV_per_atom": 28, "band_gap_eV": 0.16, "band_gap_with_spin_orbit_eV": 0.13, "magnetic_order": "antiferromagnetic"}, "notes_on_the_results": {"notes": ["HSE06's state is the lower of two that were found with the d or f orbitals filled differently, by 18 meV per atom.", "HSE06 with spin–orbit coupling isn't set up here for magnets. The change that the coupling makes in r²SCAN+U would leave a gap of 1.30 eV, but what it does to this partly filled shell there needn't hold in HSE06.", "The remaining notes are on the crystal's structure and ground state.", "The crystal lies 28 meV per atom above another structure of this formula, one from our own calculations in space group C2/m.", "An order of the f orbitals shifts atoms by up to 0.04 Å, which is averaged out in the structure that is given."]}, "run_times": {"this_property": ["HSE06 single point with band energies, 3 runs (18 atoms, 16 k-points, spin-polarised): from 10 min (bands at 5 k-points) to 40 min (bands at 14 k-points) on 16 vCPUs (AMD EPYC), summing to 89 min.", "PBEsol+U single point, 2 runs (18 atoms, 6 k-points, spin-polarised): 29 to 32 s each on 4 vCPUs (AMD EPYC).", "PBEsol+U search for the lowest filling of the orbitals (18 atoms, 6 k-points, spin-polarised, light settings): 6.4 min on 4 vCPUs (AMD EPYC).", "Together these used 24 vCPU-hours."]}}